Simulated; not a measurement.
{"formula": "Bi4V2O11", "space_group": "Cm", "property": "surface energy and band edges", "of": {"face": "(0 2 1)", "terminations": ["half a plane of O, with BiO at 0.37 Å beneath it as cut", "half a plane of O, with Bi at 0.57 Å beneath it as cut"]}, "method": {"name": "r²SCAN on a slab", "program": "dft"}, "notes": ["The cut leaves half of one plane on each side, and a face that ends in a whole plane can have very different values.", "The cut breaks 9.3 Bi–O (2.19 to 2.36 Å) bonds per nm², besides 9.3 Bi–O (2.74 to 2.98 Å) contacts, for the two new faces together.", "The slab's two sides differ, so its energy and stress are their means, and any pair of numbers is in the order of the terminations.", "The slab is bare and stoichiometric. A learned potential (PET-OMat) chose its cut.", "The values leave out spin–orbit coupling.", "The remaining notes are on the crystal's structure and ground state.", "With spin–orbit coupling a gap in r²SCAN is usually too narrow, so it needn't be nearer the real one than the gap without."], "caution": "Some of these results are doubtful; see the notes after them.", "structure": {"cell": {"a": 5.68, "b": 15.153, "c": 5.63, "beta": 92.21}, "sites": [["Bi", "4b", 0, 0.1612, 0], ["Bi", "4b", 0.0706, 0.3238, 0.4774], ["V", "2a", 0.0725, 0, 0.5125], ["V", "2a", 0.502, 0, 0.9422], ["O", "2a", 0.2795, 0, 0.119], ["O", "2a", 0.3731, 0, 0.6435], ["O", "2a", 0.9185, 0, 0.7546], ["O", "4b", 0.132, 0.3988, -0.0022], ["O", "4b", 0.3007, 0.2471, 0.2246], ["O", "4b", 0.3202, 0.2501, 0.7071], ["O", "4b", 0.4914, 0.4023, 0.3817]], "relaxed_in": "r²SCAN", "starting_structure": "a calculated one from the Alexandria database", "slab": {"atoms": 85, "thickness_A": 22.6, "surface_cell": {"a": 5.68, "b": 9.79, "gamma": 105.5}}}, "values": {"mean_surface_energy_J_per_m2": null, "ionisation_energy_eV": null, "electron_affinity_eV": null}, "ground_state": {"method": "r²SCAN", "program": "dft", "energy_above_hull_meV_per_atom": 17, "magnetic_order": "none"}, "notes_on_the_results": {"notes": ["As cut, the slab has an electric field inside, from a polar cut or from charge that passes between its sides, and it wasn't relaxed. Another termination of this face needn't have one. Such a field tilts a slab's levels, and makes its energy depend on its thickness. So its figures are unreliable, and none is given as a value.", "The remaining notes are on the crystal's structure and ground state.", "The crystal's relaxation moved far from the starting structure.", "Such an estimate is often off by about 10 meV per atom. The estimate rests on a structure that a learned potential relaxed, and DFT didn't.", "Another structure of this formula, one from the Materials Project in space group P2_1/c, lies 11 meV per atom below the crystal.", "Without spin–orbit coupling, a wide gap in r²SCAN of an oxide of Bi is typically within about 10% of the measured edge of absorption."], "on_the_method": {"known_error": "None applies, since it gives no value."}}, "run_times": {"this_property": ["The learned potential PET-OMat, first guess at the structure, which DFT may not use (17 atoms): 9 s on 4 vCPUs (AMD EPYC).", "The learned potential PET-OMat, screening and relaxations of candidate slabs, 6 runs (at most 128 atoms): from 1.7 min (1 face) to 15 min (13 faces) on 16 vCPUs (AMD EPYC), summing to 43 min.", "r²SCAN single point, 26 runs: from 15 s (34 atoms, 40 k-points) to 17 min (170 atoms, 28 k-points, cell with vacuum) on 16 vCPUs (AMD EPYC), summing to 77 min.", "r²SCAN single point, 5 runs (17 atoms): from 19 s (56 k-points) to 26 s (72 k-points) on 4 vCPUs (AMD EPYC), summing to 1.9 min.", "r²SCAN relaxation in a fixed cell, 2 runs (2 k-points, cell with vacuum): 64 s (102 atoms, 8 steps) and 2.3 min (170 atoms, 10 steps) on 16 vCPUs (AMD EPYC).", "r²SCAN single point with band energies (170 atoms, 6 k-points, bands at 17 k-points, cell with vacuum): 6.6 min on 16 vCPUs (AMD EPYC).", "r²SCAN single point with band energies, 2 runs (17 atoms, bands at 1 k-point): 11 s (32 k-points) and 12 s (36 k-points) on 4 vCPUs (AMD EPYC).", "HSE06 single point with band energies (17 atoms, 36 k-points, bands at 4 k-points): 29 s on 16 vCPUs (AMD EPYC).", "HSE06 single point (102 atoms, 2 k-points, cell with vacuum): 2.5 min on 16 vCPUs (AMD EPYC).", "Together these used 36 vCPU-hours.", "These runs were for 7 cuts of its faces together."]}}